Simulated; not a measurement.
{"what": "the O 1s XPS line at a defect", "defect": "a vacancy of O", "place": "4.3 Å from the electrode's outer plane at interface 1, in the monoclinic HfO₂", "stack": "monoclinic HfO₂(010) between TiN(001) electrodes with 3.7 more O per nm²", "series": ["XPS lines: A vacancy of O (4-fold in the interior), in a stack of monoclinic HfO₂(010) between TiN(001) electrodes with 3.7 more O per nm², by its depth"], "model": "The clean cell has 296 atoms and an area of 107 Å², with sides of 10.6 and 10.7 Å. It repeats the electrode and the oxide with no vacuum, so it's a shorted capacitor with two interfaces, whose outer planes of metal are 21.8 Å apart. The electrode is 5 atomic planes of rock-salt TiN(001). It's strained by +2.5% and −3.0% in the plane, to fit the oxide, which has r²SCAN's lattice. The oxide has 4 O atoms beyond its formula for each interface. From interface 1 to 2, its planes of 8 cations have 12, 16, 16, 16, 16, 16, 16 and 12 O atoms before, between and after them. The learned potential PET-MAD annealed its faces from 2200 K, with springs that kept the electrode whole and the layers from mixing. r²SCAN took the lowest of 3 such stacks, tried 14 local disturbances on it (none of the last round lowered it by over 0.06 eV), and relaxed its atoms and period. It is one model, and a real interface has many structures. ", "method": "XPS binding energies by ΔSCF in VASP 6.6.1, with plane waves to 420 eV and PAW potentials, in the meta-GGA r²SCAN, the meta-GGA LAK and the GGA PBEsol, each self-consistent. A binding energy is the total energy with one core electron taken from one atom, less the ground state's, with the atoms held. The valence electrons relax about the hole. The hole is spherical and has no spin, and the other core electrons are frozen, so there are no multiplets, spin–orbit splittings, satellites or widths. The structures were relaxed beforehand in our DFT code's r²SCAN. The runs have the one k-point (¼, ¼, 0), 0.2 eV of Gaussian smearing and no spin. The electron goes to the Fermi level, so the cell stays neutral. The hole's periodic images are removed by this study's own model of a Gaussian charge between grounded plates, with the oxide's calculated optical permittivity. The metal's electrons screen the hole, partly on its own atom, whose gain is counted in the bands within about 1 eV of the Fermi level. Holes are made only in the metal and within about 5.5 Å of it, since in so small a cell a further one and its images can pull the oxide's conduction band down to the Fermi level. The defect has the lowest form that a search found near its site, from starts that were built by rule or proposed by learned potentials. It's named as it was built, and its bonds show what it became. Only a few of the added and near atoms have a hole. Most near ones were picked for a bond to an added atom or for the largest change of their potential in our DFT code, so they aren't typical. The Fermi level sets its charge. Its own images are removed by that model too, with the static permittivity and a charge that is fitted to the far atoms' levels. The PAW files are Hf_sv_GW, N, O and Ti_sv. Where mixing didn't settle, a run went on by direct minimisation, and any error from FEXCP is that first try's.", "known_errors": "Against measurements, this study's HSE06 values (r²SCAN's at metals) were off on average by 0.32 eV (28.4%) in 55 shifts of atoms at interfaces or defects (with the right sign in 50 of the 51 of 0.3 eV or more), 0.33 eV (12.1%) in 16 shifts between layers (with the right sign in 16 of the 16 of 0.3 eV or more) and 0.42 eV (42% of a typical shift of 1 eV) in 38 lines counted from another element's or from a metal's Fermi level. Our marks are 25% with nine right signs in ten for each of the first two groups, and 0.5 eV for the third. By those, the first misses. Without GeO₂'s values, whose miss led us to change Ge's PAW file, the first group was 0.29 eV (26.6%) off, and the first misses. 49 more measured values have no calculated one. A measured peak's assignment to a bonding is itself often inferred, and some were measured on another shell, as Ga's and Ge's 3d. Of the shifts in the first two groups, O's 12 were 0.50 eV (32.1%) off. As a test of the frozen core, HSE06's shifts between gas molecules were set against all-electron ΔSCF in PySCF: O 1s was, on average over 15 shifts, 0.02 eV (1%) off. The oxide's binding energies include this model's interface dipole, and are probably too high: against 18 measurements, such stacks' barriers for electrons in our DFT code's HSE06 were 0.8 eV off on average (25%) with oxidised interfaces and 1.3 eV (42%) with stoichiometric ones, mostly too low. In r²SCAN, in two stacks on Ru, a 4 × 4 mesh of k-points lowered the metal's line by 0.12 to 0.13 eV, which can be most of a metal atom's shift, and six of the oxide's by up to 0.06 eV (6% of a shift of 1 eV). In four stacks, twice the area moved eight of the oxide's lines by −0.07 to +0.12 eV. It raised most those whose hole draws part of an electron into the oxide, as happens where the barrier is low. ", "notes": ["With the defect, 6 bonds beyond the defect's own atoms have formed or broken, so the changes include a rearrangement of the stack."], "conventions": "A shift is positive where the binding energy is higher, and counts from a layer's mean line in the clean stack: O 1s from that of the monoclinic HfO₂(010). A mean line is that of the layer's regular inner atoms, with their mean initial state and the mean screening of up to three of them. In the oxide they are those 3 to 5.5 Å from the metal, which screens them more than it would a thick film, and so unevenly that this zero is uncertain by a few tenths of an eV. A shift's initial-state part is that of the core's Kohn–Sham level in the ground state, and its final-state part is the rest, which comes from how the hole is screened. Each binding energy is calculated as a difference from the same line in a gas, and put on an absolute scale by the measured O 1s at 539.9 eV in H₂O (as given in Huang, J. Chem. Theory Comput., 20, 7990, 2024). A shift uses no measured value. Bader charges are our DFT code's, in r²SCAN, without the hole. Atoms keep their numbers in the clean stack. A depth counts from the plane that divides two layers, which an interface's own atoms can lie on either side of. Added atoms follow the last. A change is an atom's binding energy with the defect, less its own in the clean stack. Places in Å count from the defect's centre, with z across the layers.", "mean_lines_of_the_clean_stack": [{"line": "O 1s", "layer": "monoclinic HfO₂(010)", "inner_atoms": 32, "of_which_a_hole_counts_in_the_mean": 3, "shift_eV": "the zero", "O 1s binding energy from the Fermi level, eV": {"r²SCAN": 530.87, "LAK": 530.89, "PBEsol": 530.91}, "standard_deviation_of_their_initial_state_shifts_in_PBEsol_eV": 0.19, "part of the line that is screening by the other layers, in the continuum model, eV": -0.27}], "the_same_atoms_in_the_clean_stack": [{"atom": "O291", "place": "1.9 Å into the monoclinic HfO₂(010) from the electrode's outer plane at interface 1", "bonds_angstrom": {"Ti113": 1.81, "Hf129": 1.95}, "bond_angles_degrees": [119], "bader_charge": -1.19, "O 1s shift, eV": {"r²SCAN": -0.97, "LAK": -0.96, "PBEsol": -0.95}, "parts_of_PBEsol's_shift_eV": {"initial_state": -0.25, "final_state": -0.7}, "O 1s binding energy from the Fermi level, eV": {"r²SCAN": 529.9, "LAK": 529.93, "PBEsol": 529.96}, "its_gain_of_electrons_with_the_hole_in_r²SCAN": 0.0}, {"atom": "O149", "place": "4.6 Å into the monoclinic HfO₂(010) from the electrode's outer plane at interface 1", "bonds_angstrom": {"Hf157": 2.095, "Hf133": 2.097, "Hf153": 2.164, "Hf130": 2.489}, "bader_charge": -1.38, "O 1s shift, eV": {"r²SCAN": 0.07, "LAK": 0.06, "PBEsol": 0.07}, "parts_of_PBEsol's_shift_eV": {"initial_state": 0.04, "final_state": 0.03}, "O 1s binding energy from the Fermi level, eV": {"r²SCAN": 530.94, "LAK": 530.95, "PBEsol": 530.98}, "its_gain_of_electrons_with_the_hole_in_r²SCAN": 0.0}], "with_the_defect": [{"place": "4.3 Å into the monoclinic HfO₂(010) from the electrode's outer plane at interface 1", "new_bonds_angstrom": {"N98–Hf131": 2.58, "N116–Hf130": 2.3, "O122–Hf131": 2.35, "O126–Hf130": 2.4, "Hf129–O292": 2.41, "Hf132–O290": 2.44, "Hf133–O291": 2.29, "O140–Hf159": 2.8}, "broken_bonds_angstrom": {"Hf130–O141": 2.85, "Hf130–O149": 3.23}, "atoms_with_a_hole": [{"atom": "O291", "which": "5.2 Å from the defect's centre", "place": "2.0 Å into the monoclinic HfO₂(010) from the electrode's outer plane at interface 1", "bonds_angstrom": {"Ti113": 1.944, "Hf129": 2.022, "Hf133": 2.288}, "bond_angles_degrees": [100, 114, 130], "bader_charge": -1.28, "O 1s shift, eV": {"r²SCAN": -0.57, "LAK": -0.56, "PBEsol": -0.55}, "parts_of_PBEsol's_shift_eV": {"initial_state": 0.0, "final_state": -0.55}, "O 1s binding energy from the Fermi level, eV": {"r²SCAN": 530.3, "LAK": 530.33, "PBEsol": 530.36}, "its_gain_of_electrons_with_the_hole_in_r²SCAN": 0.0, "change_eV": {"r²SCAN": 0.4, "LAK": 0.4, "PBEsol": 0.4}, "parts_of_PBEsol's_change_eV": {"initial_state": 0.25, "final_state": 0.15}}, {"atom": "O149", "which": "2.3 Å from the defect's centre", "place": "4.7 Å into the monoclinic HfO₂(010) from the electrode's outer plane at interface 1", "bonds_angstrom": {"Hf153": 2.074, "Hf133": 2.095, "Hf157": 2.274}, "bond_angles_degrees": [97, 120, 143], "bader_charge": -1.37, "O 1s shift, eV": {"r²SCAN": 0.03, "LAK": 0.01, "PBEsol": 0.03}, "parts_of_PBEsol's_shift_eV": {"initial_state": 0.15, "final_state": -0.12}, "O 1s binding energy from the Fermi level, eV": {"r²SCAN": 530.91, "LAK": 530.9, "PBEsol": 530.94}, "its_gain_of_electrons_with_the_hole_in_r²SCAN": 0.01, "change_eV": {"r²SCAN": -0.04, "LAK": -0.04, "PBEsol": -0.04}, "parts_of_PBEsol's_change_eV": {"initial_state": 0.11, "final_state": -0.15}}], "near_atoms_angstrom": {"Hf153": [-1.17, 1.41, 1.26], "O149": [0.56, 2.19, 0.41], "O147": [-2.5, -0.13, 0.13], "Hf159": [1.67, -1.01, 1.65], "O169": [0.35, 0.37, 2.57], "O151": [1.13, -2.37, 0.22], "O121": [-0.18, -1.43, -2.26], "O148": [2.7, 0.27, 0.2], "Hf131": [-2.03, -1.25, -1.66], "Hf133": [1.94, 1.91, -1.14], "O139": [-1.6, -2.65, -0.16], "O163": [-0.12, -2.05, 2.32], "O126": [-2.05, 0.9, -2.25], "O138": [-2.2, 2.4, -0.13], "O125": [2.46, 0.23, -2.24], "O289": [0.36, 2.53, -2.26], "O165": [-2.34, 0.41, 2.69], "O291": [2.87, 3.7, -2.24]}, "PBEsol's initial-state changes of the near atoms' lines, with no hole, eV": {"Hf153 4f": 0.32, "O149 1s": 0.11, "O147 1s": 0.28, "Hf159 4f": 0.26, "O169 1s": 0.14, "O151 1s": 0.22, "O121 1s": 0.06, "O148 1s": -0.02, "Hf131 4f": 0.05, "Hf133 4f": -0.05, "O139 1s": -0.05, "O163 1s": 0.06, "O126 1s": 0.16, "O138 1s": 0.13, "O125 1s": -0.02, "O289 1s": -0.11, "O165 1s": 0.06}}], "agreement_of_the_functionals_on_the_changes": {"margin": 0.1, "all methods": {"on_each_atom's_sign": {"agree": 1, "disagree": 0, "too_close_to_tell": 1}, "on_each_pair's_order": {"agree": 1, "disagree": 0}}, "LAK against r²SCAN": {"on_each_atom's_sign": {"agree": 1, "disagree": 0, "too_close_to_tell": 1}, "on_each_pair's_order": {"agree": 1, "disagree": 0}, "mean_difference": 0.0, "mean_absolute_difference_as_percent_of_the_mean_size": 0.0, "mean_absolute_difference_in_changes_between_atoms_as_percent_of_their_mean_size": 0.0}, "PBEsol against r²SCAN": {"on_each_atom's_sign": {"agree": 1, "disagree": 0, "too_close_to_tell": 1}, "on_each_pair's_order": {"agree": 1, "disagree": 0}, "mean_difference": 0.0, "mean_absolute_difference_as_percent_of_the_mean_size": 0.0, "mean_absolute_difference_in_changes_between_atoms_as_percent_of_their_mean_size": 0.0}}, "median minutes for one hole on 32 CPUs, with each functional starting from the last one's orbitals": {"PBEsol": 10.1, "r²SCAN": 6.9, "LAK": 10.9}, "run_times": ["single points of the ground state in VASP, in PBEsol, then r²SCAN, then LAK, 2 runs (295 to 296 atoms): 3,055 to 3,089 s each on 32 vCPUs (AMD EPYC).", "single points with a core hole in VASP, in PBEsol, then r²SCAN, then LAK, 7 runs (295 to 296 atoms): 1,518 to 2,342 s each on 32 vCPUs (AMD EPYC, Intel Xeon)."]}